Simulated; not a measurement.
{"formula": "C15H14O2", "space_group": "P-1", "property": "spin–orbit splittings at the band edges", "method": {"name": "r²SCAN with spin–orbit coupling", "program": "dft", "known_error": "In our tests on 11 semiconductors with no atom heavier than tellurium, r²SCAN's split-off energies were typically 5% under the measured ones (in Carrier and Wei, arXiv:cond-mat/0403409), while its gaps are usually too narrow, and its spin splittings have had only one test against measurement (Sakano et al., arXiv:1205.3005)."}, "notes": ["The bands, and so the gap, were made self-consistent with spin–orbit coupling, with no atom moved.", "The crystal has an inversion, which with time reversal keeps every level twofold, so no band's spins are split.", "Coordinates of k are in the reciprocal axes of the conventional cell.", "The remaining notes are on the crystal's structure and ground state.", "In a crystal of molecules, the gap in r²SCAN+rVV10 was typically 35 to 45% narrower than by G₀W₀ in our tests."], "values": {"r²SCAN_gap_without_the_coupling_eV": 2.54, "r²SCAN_gap_with_the_coupling_eV": 2.55, "valence_top_at": "near k = (0.42, 0.5, 0.46)", "conduction_bottom_at": "near k = (0.05, 0.49, −0.46)", "valence_spin_splitting_meV": 0, "valence_spin_splitting_coefficient_α_eV_Å": 0, "conduction_spin_splitting_meV": 0, "conduction_spin_splitting_coefficient_α_eV_Å": 0}, "structure": {"cell": {"a": 7.17, "b": 7.167, "c": 10.8, "alpha": 88.21, "beta": 88.1, "gamma": 82.3}, "sites": [["C", "2i", 0.0645, 0.0978, 0.1924], ["C", "2i", 0.0592, 0.1954, 0.0783], ["C", "2i", 0.0891, 0.8845, 0.7252], ["C", "2i", 0.1085, 0.693, 0.9532], ["C", "2i", 0.0876, 0.6137, 0.3008], ["C", "2i", 0.2293, 0.179, -0.0069], ["C", "2i", 0.2558, 0.7713, 0.7573], ["C", "2i", 0.2647, 0.6789, 0.8732], ["C", "2i", 0.2559, 0.6736, 0.3592], ["C", "2i", 0.2617, 0.6927, 0.4859], ["C", "2i", 0.4211, 0.7408, 0.5435], ["C", "2i", 0.4285, 0.7569, 0.6773], ["C", "2i", 0.4144, 0.7106, 0.2873], ["C", "2i", 0.4174, 0.2335, 0.531], ["C", "2i", 0.4255, 0.2432, 0.6597], ["H", "2i", -0.0218, 0.5942, 0.3706], ["H", "2i", 0.0274, 0.7198, 0.2331], ["H", "2i", 0.0813, 0.9622, 0.6372], ["H", "2i", 0.1158, 0.6152, 0.041], ["H", "2i", 0.1251, 0.4815, 0.2523], ["H", "2i", 0.1408, 0.6654, 0.5431], ["H", "2i", 0.193, 0.0097, 0.218], ["H", "2i", 0.2201, 0.2951, 0.9248], ["H", "2i", 0.2434, 0.0474, 0.9428], ["H", "2i", 0.279, 0.2101, 0.3902], ["H", "2i", 0.3035, 0.2172, 0.7161], ["H", "2i", 0.3567, 0.1784, 0.046], ["H", "2i", 0.3952, 0.5939, 0.8986], ["H", "2i", 0.4121, 0.7006, 0.1871], ["O", "2i", 0.2569, 0.199, 0.4818], ["O", "2i", 0.4181, 0.2404, 0.2721]], "relaxed_in": "r²SCAN+rVV10", "starting_structure": "a measured one from the Crystallography Open Database"}, "ground_state": {"method": "r²SCAN+rVV10", "program": "dft", "energy_above_hull_meV_per_atom": 152, "magnetic_order": "none"}, "notes_on_the_results": {"notes": ["Without the coupling, neither edge is a threefold level that lies clear of the other bands, so no split-off energy is given.", "The remaining notes are on the crystal's structure and ground state.", "Its volume ends 9% smaller than in the measured structure from which it began. The calculation leaves out thermal and zero-point expansion."]}, "run_times": {"this_property": ["r²SCAN single point, 2 runs (62 atoms): 18 s (80 k-points) and 20 s (24 k-points) on 16 vCPUs (Intel Xeon).", "r²SCAN single point with band energies, 3 runs (62 atoms, 24 k-points): from 8 s (bands at 15 k-points) to 57 s (bands at 89 k-points) on 16 vCPUs, summing to 84 s.", "r²SCAN+SOC single point with band energies (62 atoms, 24 k-points, with a search for the band edges over many further k-points): 21 s on 16 vCPUs (AMD EPYC).", "Together these used 38 vCPU-minutes."]}}